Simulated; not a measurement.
{"formula": "BiVO3", "space_group": "P2_1/c", "property": "magnetic ground state among collinear orders", "method": {"name": "r²SCAN+U (U = 1 eV on V)", "program": "dft", "known_error": "On oxides and halides with a U in our tests, it told rightly whether a magnet has a net moment or is an antiferromagnet in 158 of 184, missed measured ordered moments by 0.3 μB on average, and gave an order to 10 of 11 that really have none."}, "notes": ["The moments are spins alone, and a site's is that within a sphere whose radius is about 0.4 of its atom's shortest bond.", "A label such as V2 counts that element's sites, in the structure's order.", "The values with spin–orbit coupling rest on a further run, with no atom moved and the spins started along c. All the others leave it out.", "In our tests on oxides, the gap in r²SCAN with a U missed measured ones by 0.5 eV on average, and was about as often too wide as too narrow.", "With a U, an order of the d orbitals can distort a crystal far more than it really does."], "caution": "Some of these results are doubtful; see the notes after them.", "structure": {"cell": {"a": 5.436, "b": 5.613, "c": 9.547, "beta": 124.39}, "sites": [["Bi", "4e", 0.2383, 0.0453, 0.7451], ["V", "2a", 0, 0, 0], ["V", "2d", 0.5, 0, 0.5], ["O", "4e", 0.1417, 0.2005, 0.4566], ["O", "4e", 0.2569, 0.7025, 0.4539], ["O", "4e", 0.3513, 0.0267, 0.2553]], "relaxed_in": "r²SCAN+U (U = 1 eV on V)", "starting_structure": "a calculated one from the Materials Project"}, "values": {"magnetic_order": "antiferromagnetic", "kind_of_order_is_decided_in_this_method": true, "net_moment_μB_per_formula_unit": 0.0, "site_moments_μB": {"V2": [1.52, -1.52], "V1": [1.54, -1.54]}, "with_spin_orbit": {"sizes_of_spin_moments_μB": {"V": 1.53}}, "without_it_on_the_same_k_points": {"sizes_of_spin_moments_μB": {"V": 1.53}}, "list_of_orders": [{"order": "spins opposed in half of the V1–V2 pairs at 3.91 Å, half at 3.93 Å and all of the V2–V2 pairs at 5.43 Å", "energy_meV_per_magnetic_atom": -0.4}, {"order": "the ground state's order (spins opposed in none of the V1–V2 pairs at 3.91 Å, all at 3.93 Å and none of the V2–V2 pairs at 5.43 Å)", "energy_meV_per_magnetic_atom": -0.2}, {"order": "parallel spins", "energy_meV_per_magnetic_atom": 0}, {"order": "spins opposed in all of the V1–V2 pairs at 3.91 Å, all at 3.93 Å and none of the V2–V2 pairs at 5.43 Å", "energy_meV_per_magnetic_atom": 10.7}]}, "ground_state": {"method": "r²SCAN+U", "program": "dft", "energy_above_hull_meV_per_atom": 57}, "notes_on_the_results": {"notes": ["By their coarse meshes of k-points, the list's energies can be several meV off.", "The crystal's relaxation began in space group Pnma with 20 atoms in the primitive cell, and didn't keep that symmetry.", "Another structure of this formula, one built by analogy with a form of BiCrO₃, in space group C2/c, lies 9 meV per atom below the crystal.", "Spins are parallel out to 3.91 Å, and opposed in all of the V1–V2 pairs at 3.94 Å and in none of the V1–V1 pairs at 5.44 Å. The spins form alternating (001) layers, 3.9 Å apart. The pairs that O bridges at over 140° are V–O–V at 3.91 Å (148 to 149°), all parallel; and V–O–V at 3.94 Å (149°), all opposed.", "This is the lowest state found from 21 collinear starts. The list's distances and energies, per V, are from rougher runs with fewer k-points, on the structure relaxed from parallel spins. With the two compared states relaxed and with the full k-points, this state lies 0.9 meV per V below parallel spins. The order that is lowest in the list has no final run to set against this one, so the pattern of the opposed spins is in doubt. The list leaves out further states, from +0.2 up.", "The electrons with a U may settle in several states, and this is the lowest that a search found in this cell. The orbitals with a U have less symmetry than the starting structure, and the atoms were free to follow."]}}